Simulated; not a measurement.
{"formula": "NaTa3O8", "space_group": "Ibam", "property": "point defect", "of": {"defect": "Na vacancy"}, "method": {"name": "r²SCAN supercell at one k-point, searched from several starting structures in PBEsol, corrected for its size, and set against HSE06's band edges", "program": "VASP 6.6.1, with our DFT code for the band edges and the permittivity, and pydefect 0.10.1 for the correction"}, "notes": ["Charges from +3 to −1 were calculated, in a supercell of 96 atoms whose images lie 10.1 Å apart. There, at one mean-value k-point, away from Γ, VASP relaxed 16 defect structures with PBEsol, and then, with r²SCAN, the best at each charge that the defect held. A relaxation stops, often at its first step in the second functional, once it is predicted to gain under 4 meV more in the first or 8 meV in the second, and that gain is counted. One that runs out of steps may have up to 50 meV left. The size correction (after Kumagai and Oba) uses a static permittivity of 22 to 74 by axis.", "Its structure at a charge of +1 isn't described here, and may differ by bonds that are broken or made. Only the nearest neighbours are listed, so longer bonds may be left out. In such a compound of Ta, HSE06's gap may be too wide as well as too narrow, and the levels' depths err with it. The edges' error also passes into the formation energies of charged states, and of those with a shallow or localised carrier.", "The remaining notes are on the crystal's structure and ground state.", "A real form can lie above another if it is made at high pressure or temperature. DFT can also misrank two forms, as r²SCAN puts rutile above anatase, and hcp Co above bcc.", "In a wide-gap oxide of Ti, V, Nb, Ta, Mo or W, the gap in r²SCAN is typically 0 to 15% below the measured edge of absorption, by our tests."], "caution": "Some of these results are doubtful; see the notes after them.", "structure": {"cell": {"a": 7.244, "b": 10.411, "c": 7.024}, "sites": [["Na", "4a", 0, 0, 0.25], ["Ta", "4b", 0.5, 0, 0.25], ["Ta", "8j", 0.2395, 0.2628, 0], ["O", "8j", 0.0112, 0.8272, 0], ["O", "8j", 0.115, 0.4298, 0], ["O", "16k", 0.1947, 0.358, 0.2968]], "relaxed_in": "r²SCAN", "starting_structure": "a measured one from the Crystallography Open Database"}, "values": {"host_band_gap_eV": 4.23, "stable_charges": null, "transition_levels": [{"charges": "+2/+1", "above_valence_band_eV": null, "below_conduction_band_eV": null}, {"charges": "+1/-1", "above_valence_band_eV": null, "below_conduction_band_eV": null}], "formation_energy_with_fermi_level_at_valence_band_top_eV": {"+2": 0.12, "+1": null, "-1": 2.61}, "formation_energy_with_fermi_level_in_mid_gap_eV": 0.5, "growth_for_these_energies": {"favours_the_defect": "most", "chemical_potentials_from_elements_at_0_K_eV": {"Na": -3.27}, "in_equilibrium_with": ["the phases into which the crystal would decompose, in its place", "O₂ gas at 1000 K and 1 bar", "solid Ta₂O₅ (structure by analogy)", "solid Na₂Ta₄O₁₁ from the Materials Project"]}, "opposite_growth": {"chemical_potentials_from_elements_at_0_K_eV": {"Na": -1.78}, "in_equilibrium_with": ["the phases into which the crystal would decompose, in its place", "solid Ta₂O₅ (structure by analogy)", "solid Na₂Ta₄O₁₁ from the Materials Project", "solid NaTa₄O₈ from the Materials Project"], "adds_to_formation_energy_eV": 1.48}, "unpaired_electrons": {"+2": 1, "+1": 0, "-1": 0}}, "ground_state": {"method": "r²SCAN", "program": "our DFT code", "energy_above_hull_meV_per_atom": 8, "magnetic_order": "none"}, "notes_on_the_results": {"notes": ["Aligned by the mean electrostatic potential, HSE06's valence-band top lies 0.71 eV below r²SCAN's, and its conduction-band bottom 0.33 eV above r²SCAN's, whose gap is 3.20 eV with the supercell's settings. These values leave out spin–orbit coupling, which hardly changes the ground state's gap. Unless it is said below, a deep level stays put while those edges move, so its depth changes by that edge's shift.", "At a charge of −1, its 8 nearest O (at first 2.52 to 2.68 Å away) move about 0.1 Å outwards. At a charge of +2, with one unpaired electron and 84% of the atoms' spin on two O, one O atom nearby moves 1.5 Å, and then has 1 O at 1.37 Å, while one other O atom moves 0.9 Å.", "These energies put the crystal 6 meV per atom above its competing phases of other formulas, which is within the functional's error, so it is taken as level with them, which narrows the chemical potentials' range or fixes them.", "The following capture's numbers are only for information, and aren't settled, since one of its two states is never stable. At a charge of 0 the defect can capture an electron from the conduction-band bottom, which frees 3.72 eV. The atoms then move, by 3.5 amu^½ Å in mass-weighted distance, and give 1.30 eV to phonons, so the emission peaks at 2.42 eV. Of that relaxation, 0.31 eV is the correction for the cell's size, mostly for the ions' polarisation beyond it. The motion and its forces are only those within the cell. By the forces that set off that motion, the phonons' mean energy is 51 meV, and so the Huang–Rhys factor is 25. That makes the band 0.61 eV wide at half its height in the cold, and 0.70 eV at 300 K. The two states' parabolas cross 1.1 eV up, which is the classical barrier to capture without light. Any error in HSE06's gap passes into these energies. This capture is at the level (0/−1), 0.51 eV above the valence-band top and 3.72 eV below the conduction-band bottom. That isn't among the levels above, since the state at a charge of 0 misses being stable by 0.32 eV where it comes nearest. In that state the hole traps itself. It is shared by two O, which close from 2.70 to 2.33 Å and hold 47% and 35% of its orbital.", "The closed shell at a charge of +1 came out unstable beside a stable open one, from whose structure it wasn't started. So a lower form or spin of it may have been missed, and its energy and levels aren't settled. With the Fermi level at the valence-band top, Ta on Na's site and a distant vacancy of Ta together cost 4.1 eV less, so there this vacancy may turn into such a pair.", "These numbers aren't settled, and are only for information. The charges that came out stable are +2 and −1. With the Fermi level at the valence-band top, the formation energy came out at 1.14 eV at a charge of +1. Counted from the valence-band top, the runs put the level (+2/−1) at 0.83 eV.", "With the Fermi level at the valence-band top, the formation energy is 2.10 eV at a charge of 0. By these runs that charge is never stable.", "O₂ is taken as no richer than at 1000 K and 1 bar, and all else is at 0 K. With the Fermi level less than 1.62 eV below the conduction-band bottom its energy is below zero, so it would form until it had pushed the Fermi level back.", "The remaining notes are on the crystal's structure and ground state.", "The crystal lies 8 meV per atom above another structure of this formula, one built by analogy with a form of LiTa₃O₈, in space group C2/c."], "on_the_method": {"known_error": "This sort of defect wasn't checked systematically, but donors' levels deeper than 0.1 eV were 0.4 eV from measured ones on average, and anion vacancies' 0.6 eV; formation energies were 0.5 eV off for Schottky and Frenkel pairs, nearly all in halides, and a like calculation of neutral oxygen vacancies was 0.8 eV off."}}, "run_times": {"this_property": ["Our DFT code, r²SCAN single point (24 atoms, 48 k-points): 17 s on 4 vCPUs (Intel Xeon Platinum 8488C).", "Our DFT code, HSE06 single point with band energies (24 atoms, 3×3×3 k-mesh, bands at 3 k-points): 69 s on 16 vCPUs (Intel Xeon).", "Our DFT code, r²SCAN single point with band energies (24 atoms, 4×4×4 k-mesh, bands at 4 k-points): 18 s on 4 vCPUs (Intel Xeon).", "Our DFT code, r²SCAN DFPT Γ-point phonons, permittivity and Born charges with their ground state (24 atoms, 48 k-points, further k-points of its own for the field's response): 2.7 min on 4 vCPUs (Intel Xeon 6975P-C).", "pydefect, finite-size charge corrections, 24 runs: 2 to 4 s each on 4 vCPUs, summing to 50 s.", "Its runs, timed or not, include those on the perfect crystal, and any on an element, but not those behind its hull of competing phases."]}}